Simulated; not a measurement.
{"material": "amorphous Zn₇₀In₃₀ oxide", "nominal_atomic_percent": {"In": 13.95, "O": 53.49, "Zn": 32.56}, "how_its_cells_were_made": "The learned potential PET-MAD-S 1.6 cooled 6 melts of about 100 atoms (starting temperature 2600 to 3200 K) at 58 to 200 K/ps, with its pressure corrected to DFT's, to 45% of their starting temperature, and then to 300 K in a few ps. VASP, in r²SCAN+rVV10 without spin, then relaxed each glass's atoms and volume at 0 K. Springs kept the hot anions from pairing. So fast a quench leaves more disorder than a real glass has, and the composition may really crystallise or unmix.", "cell": "Number 1 of 6. One cell's values scatter about the glass's.", "atoms_in_the_cell": {"In": 14, "O": 54, "Zn": 33}, "structure": {"method": "A learned potential's quench, last relaxed in r²SCAN+rVV10 by our DFT code.", "cubic_cell_side_angstrom": 10.828, "positions_angstrom": {"In": [[7.14, 10.69, 9.34], [5.77, 2.75, 2.54], [1.4, 6.9, 8.87], [0.9, 4.31, 6.44], [1.39, 9.39, 6.9], [10.04, 9.88, 9.89], [7.73, 0.03, 1.66], [6.79, 3.17, 7.45], [6.67, 8.35, 3.98], [9.06, 5.18, 7.88], [1.91, 3.89, 3.26], [9.71, 1.28, 7.08], [3.45, 0.54, 3.32], [10.44, 6.83, 4.82]], "O": [[6.33, 9.98, 0.43], [4.84, 1.78, 4.44], [8.41, 6.98, 4.24], [5.89, 7.26, 2.4], [8.08, 7.21, 7.81], [6.38, 1.64, 8.84], [9.47, 3.89, 3.98], [3.83, 3.9, 2.4], [2.17, 5.29, 7.79], [3.63, 0.26, 9.53], [3.88, 8.77, 0.5], [3.85, 2.54, 7.29], [10.59, 5.5, 9.51], [0.11, 8.56, 8.48], [5.48, 4.8, 7.96], [2.34, 8.18, 5.38], [6.46, 4.65, 3.25], [10.18, 3.26, 7.35], [8.41, 9.41, 2.94], [10.53, 6.14, 6.76], [2.31, 9.81, 2.42], [1.13, 7.46, 0.14], [0.82, 10.72, 0.01], [7.59, 1.76, 6.13], [1.06, 0.57, 7.61], [8.94, 10.44, 8.1], [7.92, 3.95, 9.12], [1.54, 1.82, 2.74], [1.94, 2.9, 5.24], [0.93, 4.79, 1.64], [9.91, 0.92, 4.99], [4.85, 9.66, 3.74], [4.52, 10.5, 6.68], [8.88, 8.37, 10.73], [0.2, 7.75, 3.01], [2.13, 10.83, 5.05], [9.97, 2.91, 0.77], [9.0, 5.96, 1.5], [10.44, 8.91, 5.65], [2.76, 8.38, 8.17], [1.72, 2.55, 10.52], [7.29, 9.74, 5.52], [4.37, 1.35, 1.56], [6.77, 3.55, 0.79], [4.26, 5.09, 5.14], [7.55, 4.81, 6.29], [4.3, 3.61, 10.02], [6.41, 6.38, 10.65], [6.14, 8.96, 8.72], [1.19, 5.4, 4.6], [5.55, 7.58, 5.69], [3.12, 6.73, 2.96], [7.39, 1.48, 3.03], [8.64, 0.64, 10.69]], "Zn": [[3.9, 8.43, 2.5], [1.48, 6.63, 1.91], [4.12, 9.0, 5.5], [6.73, 8.49, 6.95], [9.07, 10.01, 4.72], [4.74, 5.6, 3.12], [5.64, 7.99, 0.55], [0.84, 1.39, 4.51], [7.95, 5.06, 4.43], [9.45, 8.4, 7.27], [7.48, 7.53, 9.59], [8.28, 2.75, 10.66], [4.46, 10.64, 0.43], [0.57, 1.58, 1.07], [0.47, 4.04, 10.56], [7.09, 5.48, 1.52], [8.51, 2.28, 4.41], [6.05, 4.54, 9.96], [4.0, 3.23, 5.45], [2.96, 0.99, 6.58], [2.86, 6.4, 4.99], [10.02, 6.76, 0.03], [1.79, 0.97, 9.38], [6.05, 0.53, 5.58], [1.95, 9.19, 0.57], [3.65, 4.33, 8.32], [1.37, 9.08, 3.9], [4.52, 1.9, 9.08], [5.75, 5.76, 6.32], [9.84, 4.29, 2.16], [3.36, 2.97, 0.72], [4.25, 9.51, 8.47], [9.12, 7.7, 2.37]]}}, "density": {"method": "The volume that VASP's r²SCAN+rVV10 gave after the learned potential's quench.", "known_error": "It was 4% from the measured density (root mean square) in 45 oxide glasses and dense films.", "g_per_cm3": 6.05}, "thermal_conductivity": {"method": "Calculated by the harmonic theory of Allen and Feldman, in r²SCAN+rVV10 without spin, by our plane-wave PAW DFT code. That relaxed the cell's atoms again at its volume, to 0.003 eV/Å, and found its force constants by perturbation theory, at 500 eV and Γ. They were interpolated to 4×4×4 wavevectors, with the long-ranged forces of the Born charges. A mode's diffusivity sums its couplings to the others by the heat flux, and we gave that sum's delta function a Gaussian's standard deviation of 0.92 meV, which is four spacings of the lower half of the modes. The modes have Bose–Einstein statistics, and the structure is frozen at every temperature. Anharmonicity, the long free paths of sound waves, any electrons' heat and a film's interfaces are left out.", "known_error": "It usually reads low, and it failed its check on films. For about 55 bulk oxide glasses at room temperature, it gave a median 0.8 of the measured value, and 0.65 to 1.1 for eight in ten. About a quarter of those were measured as diffusivities, which we multiplied by our own heat capacities. For 19 oxide and nitride films the median was 0.8 too, but that range was 0.5 to 1.6, and it predicted the changes between one laboratory's films no better than assuming none. In–Zn and In–Ga–Zn oxides read 0.45 to 0.75, and no oxide of Hf or Zr could be checked. Other temperatures are nearly unchecked, and the cold values can be much lower still, as Si₃N₄'s was at 100 K.", "cautions": ["Some of these results are doubtful; see the notes after them."], "at_300_k_w_per_m_k": 0.784, "along_x_y_and_z_at_300_k_w_per_m_k": [0.757, 0.846, 0.749], "by_temperature_w_per_m_k": {"100 K": 0.471, "150 K": 0.602, "200 K": 0.688, "250 K": 0.746, "300 K": 0.784, "400 K": 0.83, "500 K": 0.854, "600 K": 0.868}, "notes_on_the_results": {"cautions": ["In this cell, the Bragg reflections are near or over our limit for a glass, so there may be some crystalline order."]}}, "dielectric_response": {"method": "Perturbation theory in r²SCAN+rVV10 by our DFT code, on a shifted 2×2×2 mesh, with the ions' part from the harmonic modes at Γ. One soft mode can dominate that part in a cell.", "known_error": "These weren't themselves checked against measurements. In 356 oxide cells both constants were a median 2% above those of a method in VASP, whose static constant erred by about 25% against measured oxides. That one was 1.6 to 1.8 times too high for five of nine films with much La or Zr, and only 0.4 to 0.6 of the four highest measured constants, those of Nb₂O₅, SrTa₂O₆, LaLuO₃ and a bismuth borate.", "electronic_dielectric_constant": 4.51, "static_dielectric_constant": 15.0, "mean_born_charges_e": {"In": 3.17, "O": -2.11, "Zn": 2.11}}, "notes_on_the_results": {"remarks": ["1 of the 6 melts showed Bragg peaks at first, and ended amorphous only when cooled again, faster."]}, "run_times": ["r²SCAN+rVV10 relaxation, perturbation theory with a field and Allen–Feldman sums in our DFT code (101 atoms): 682 s on 16 vCPUs (AMD EPYC)."]}